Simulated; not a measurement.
{"formula": "Ag2CuAsO4", "space_group": "P1", "property": "point defect", "of": {"defect": "interstitial O"}, "method": {"name": "r²SCAN supercell at one k-point, searched from several starting structures in PBEsol, corrected for its size, and set against HSE06's band edges", "program": "VASP 6.6.1, with our DFT code for the band edges and the permittivity, our DFT code for the search for higher spins, and pydefect 0.10.1 for the correction", "known_error": "This sort of defect wasn't checked systematically, but donors' levels deeper than 0.1 eV were 0.4 eV from measured ones on average, and anion vacancies' 0.6 eV; formation energies were 0.5 eV off for Schottky and Frenkel pairs, nearly all in halides, and a like calculation of neutral oxygen vacancies was 0.8 eV off."}, "notes": ["Charges from 0 to −2 were calculated, in a supercell of 64 atoms whose images lie 10.1 Å apart. There, at one mean-value k-point, away from Γ, VASP relaxed ten defect structures with PBEsol, and then, with r²SCAN, the best at each charge that the defect held. A relaxation stops, often at its first step in the second functional, once it is predicted to gain under 4 meV more in the first or 8 meV in the second, and that gain is counted. One that runs out of steps may have up to 50 meV left. The size correction (after Kumagai and Oba) uses a static permittivity of 10.7 to 12.7 by axis.", "The remaining notes are on the crystal's structure and ground state.", "r²SCAN binds monovalent Cu in oxides too weakly against divalent Cu and the metal, by about 0.1 eV for each Cu atom in our test against measurement. So it makes Cu₂O unstable against CuO and Cu, though the real one is stable.", "r²SCAN puts Cu's and Ag's filled d levels too high, so such a compound's gap is typically 0.8 to 1.5 eV too narrow, and can close."], "caution": "Some of these results are doubtful; see the notes after them.", "structure": {"cell": {"a": 4.998, "b": 5.058, "c": 5.294, "alpha": 63.7, "beta": 64.95, "gamma": 85.22}, "sites": [["Ag", "1a", 0, 0, 0], ["Ag", "1a", 0.1661, 0.7502, 0.5344], ["Cu", "1a", 0.3814, 0.6061, 0.9755], ["As", "1a", 0.7407, 0.3126, 0.4837], ["O", "1a", 0.0924, 0.2628, 0.2618], ["O", "1a", 0.5272, 0.9908, 0.6308], ["O", "1a", 0.6147, 0.5976, 0.2576], ["O", "1a", 0.753, 0.3794, 0.7667]], "relaxed_in": "r²SCAN", "starting_structure": "a calculated one from the Alexandria database"}, "values": {"host_band_gap_eV": 1.1, "stable_charges": null, "transition_levels": [{"charges": "0/-1", "above_valence_band_eV": null, "below_conduction_band_eV": null}], "formation_energy_with_fermi_level_at_valence_band_top_eV": {"0": null, "-1": 1.7}, "formation_energy_with_fermi_level_in_mid_gap_eV": null, "growth_for_these_energies": {"favours_the_defect": "most", "chemical_potentials_from_elements_at_0_K_eV": {"O": -1.1}, "in_equilibrium_with": ["the phases into which the crystal would decompose, in its place", "O₂ gas at 1000 K and 1 bar"]}, "opposite_growth": {"chemical_potentials_from_elements_at_0_K_eV": {"O": -1.12}, "in_equilibrium_with": ["the phases into which the crystal would decompose, in its place", "elemental Ag", "solid Ag₃AsO₄ (structure by analogy)", "solid AgAsO₃ from the Materials Project"], "adds_to_formation_energy_eV": 0.02}, "unpaired_electrons": {"0": null, "-1": 1}}, "ground_state": {"method": "r²SCAN", "program": "our DFT code", "energy_above_hull_meV_per_atom": 71, "magnetic_order": "none"}, "notes_on_the_results": {"notes": ["Aligned by the mean electrostatic potential, HSE06's valence-band top lies 0.74 eV below r²SCAN's, and its conduction-band bottom 0.04 eV above r²SCAN's, whose gap is 0.31 eV with the supercell's settings. Unless it is said below, a deep level stays put while those edges move, so its depth changes by that edge's shift.", "At a charge of −1, with one unpaired electron and 54% of the atoms' spin on one Cu, it has 1 As at 1.79 Å, 1 Cu at 1.92 Å and 1 Ag at 2.33 Å, and one O atom has moved 1.3 Å away from it. At a charge of 0, it has 1 As at 1.81 Å, 1 Cu at 1.89 Å and 2 Ag at 2.36 to 2.46 Å, and one O atom has moved 1.3 Å away from it.", "These energies put the crystal 71 meV per atom above its competing phases of other formulas, so it is taken as level with them, which narrows the chemical potentials' range or fixes them. From its element at 0 K, whatever else that would form, it costs 1.10 eV less.", "Where a closed shell's last filled and first empty orbitals lay close in energy and were at least partly localised, our DFT code relaxed it in r²SCAN both without spin and as a triplet. For the charge of 0, where they lay 0.26 eV apart, the triplet lies 0.66 eV higher than the closed shell once the spread carriers have moved with the band edges (0.09 eV lower before). So the spin at 0 is unsure in r²SCAN. For the charge of −2, where they lay 0.10 eV apart, the triplet puts an electron into the conduction band, and so isn't counted as a state of the defect; its total energy is 0.29 eV lower than the closed shell's. With the true, wider gap the defect might hold such a triplet, so the spin at −2 is unsure in r²SCAN. No state with opposed spins and no net moment was sought.", "For the charge of −2 the higher spin is passed over only for how its spread carriers are counted. With the true, wider gap the defect might hold them otherwise than in r²SCAN, and that spin might then be the lower. So the energy at a charge of −2 turns on that, and isn't settled.", "The following capture's numbers are only for information, and aren't settled, since the energy of one of its two charges isn't. At a charge of −1 the defect can capture a hole from the valence-band top, which frees 0.89 eV. The energy that the atoms then give to phonons is uncertain, since before they move the captured carrier may lie partly in a band, so it isn't given, and nor is what follows from it. Any error in HSE06's gap passes into these energies. The hole is taken from its band's edge, though by this method it first traps itself in this crystal, by perhaps 0.17 eV, which would lower the zero-phonon line by as much.", "No run was made at a positive charge, since the search stops where PBEsol shows no level of the defect's own for more holes, so such a state isn't ruled out.", "This method gives each carrier all of its band edge's move from r²SCAN to HSE06, or none of it, though a carrier may really take a part. Carriers that several atoms near the defect share are given none, which may leave the calculated state too low at a charge of 0. So the energy at a charge of 0 turns on that, and isn't settled. That leaves the list of stable charges, the formation energy in mid-gap and the level (0/−1) unsettled.", "These numbers aren't settled, and are only for information. The charges that came out stable are 0 and −1. With the Fermi level at the valence-band top, the formation energy came out at 0.82 eV at a charge of 0 and 4.05 eV at −2. Counted from the valence-band top, the runs put the level (0/−1) at 0.89 eV. In mid-gap the formation energy came out at 0.82 eV.", "O₂ is taken as no richer than at 1000 K and 1 bar, and all else is at 0 K. No growth is in equilibrium with so unstable a crystal. Its own atoms' chemical potentials are on average 0.07 eV higher than those that are used, and one element's may be many times that, which would shift the formation energies, but not the levels.", "Each charge's spin was chosen at a k-point that splits degenerate levels, and in PBEsol unless another came close there or a triplet was run as above, so a higher one may be the true one. Only its likeliest places were calculated, so a lower one may have been missed. Only the nearest neighbours are listed, so longer bonds may be left out."]}, "run_times": {"this_property": ["Our DFT code, r²SCAN single point (8 atoms, 100 k-points): 7 s on 4 vCPUs (Intel Xeon 6975P-C).", "Our DFT code, HSE06 single point with band energies (8 atoms, 150 k-points, bands at 2 k-points): 2.1 min on 16 vCPUs (AMD EPYC).", "Our DFT code, r²SCAN single point with band energies (8 atoms, 180 k-points, bands at 4 k-points): 24 s on 4 vCPUs (Intel Xeon 6975P-C).", "Our DFT code, r²SCAN DFPT Γ-point phonons, permittivity and Born charges with their ground state (8 atoms, 216 k-points, further k-points of its own for the field's response): 1.9 min on 16 vCPUs (AMD EPYC).", "pydefect, finite-size charge corrections, 9 runs: 2 to 4 s each on 4 vCPUs, summing to 23 s.", "Our DFT code, r²SCAN relaxation of a supercell's atoms, to compare its spins, 4 runs (65 atoms, 1 k-point): from 1.8 min (9 steps) to 12 min (spin-polarised, 5 steps) on 4 vCPUs, summing to 24 min.", "Its runs, timed or not, include those on the perfect crystal, and any on an element, but not those behind its hull of competing phases."]}}